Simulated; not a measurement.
{"formula": "SbBO4", "space_group": "I4_1/amd", "property": "lattice thermal conductivity", "of": {"temperature_K": 300}, "method": {"name": "the phonons' Boltzmann equation with three-phonon, four-phonon and isotope scattering, and wave-like tunnelling between branches, on forces from r²SCAN", "program": "The DFT code, phono3py 4.13 and FourPhonon 1.3, with our own scripts for the force constants", "known_error": "In our test of r²SCAN near 300 K on 44 crystals that are bonded in three dimensions, it lay typically 13% above single crystals' measured values and 50% above polycrystals', and one in ten was off by a factor of 2."}, "notes": ["The conductivity is a mean over directions, for the perfect lattice as it is at 0 K, whether or not that survives to this temperature.", "The force constants were fitted to the forces in 76 randomly displaced supercells, with Born charges found by perturbation theory with r²SCAN.", "The strongest bonds set the cubic forces' share, which says little of a loosely held atom.", "The carriers' medians are weighted by the heat that each mode carries, and that of the free path needn't be the product of the other two. These medians follow whichever modes still carry the heat, so more scattering can raise them.", "Branches are counted from the lowest at each wavevector.", "The phonons' mesh has 686 wavevectors, and a listed mode's share of the heat is that of all its equivalent wavevectors together. The modes nearest Γ also stand for the longer waves that the mesh misses, so their shares, and those of the lowest frequencies, depend on the mesh.", "Tunnelling between branches is in the conductivity, and is left out of the shares of the heat and of the medians.", "The crystal is taken as perfectly ordered, and any mixing of its elements on one kind of site, as in a solid solution, would usually lower the conductivity, and greatly if their masses differ widely.", "Wavevectors q are in the reciprocal axes of the conventional cell.", "The values leave out spin–orbit coupling.", "The remaining notes are on the crystal's structure and ground state.", "The gap in r²SCAN is typically 20 to 30% too narrow, by our tests."], "values": {"conductivity_W_per_m_K": 24, "conductivity_by_axis_W_per_m_K": {"a": 22, "b": 22, "c": 28}, "isotopically_pure_conductivity_W_per_m_K": 24, "conductivity_in_100_nm_grains_W_per_m_K": 13, "conductivity_by_axis_within_one_100_nm_grain_W_per_m_K": {"a": 12, "b": 12, "c": 15}, "frequency_below_which_heat_is_carried_in_100_nm_grains_cm-1": {"50%": 134, "90%": 341}, "percent_of_heat_by_the_lowest_three_branches_in_100_nm_grains": 64, "lattice_thermal_diffusivity_mm2_per_s": 8.6, "isochoric_heat_capacity_MJ_per_m3_K": 2.79, "heat_carriers": {"median_free_path_nm": 73, "median_speed_km_per_s": 4.3, "median_lifetime_ps": 17, "percent_of_heat_capacity_that_carries_half_the_heat": 1.1}, "frequency_below_which_heat_is_carried_cm-1": {"50%": 102, "90%": 274}, "percent_of_heat_by_frequency_cm-1": {"0 to 50": 15, "50 to 100": 30, "100 to 150": 30, "150 to 200": 7, "200 to 250": 6, "250 to 300": 4, "300 to 350": 3, "350 to 400": 2, "over 400": 4}, "percent_of_heat_by_branch": {"1": 34, "2": 20, "3": 25, "4": 4, "5": 2, "6": 2, "7 to 36": 14}, "modes_that_carry_the_most_heat": [{"branch": 1, "at": "q = (1/7, 0, 0)", "equivalent_wavevectors": 4, "frequency_cm-1": 25, "speed_km_per_s": 3.2, "lifetime_ps": 370, "percent_of_heat": 6.2}, {"branch": 3, "at": "q = (1/7, 0, 1/7)", "equivalent_wavevectors": 8, "frequency_cm-1": 103, "speed_km_per_s": 8.6, "lifetime_ps": 24, "percent_of_heat": 5.4}, {"branch": 3, "at": "q = (0, 0, 1/7)", "equivalent_wavevectors": 2, "frequency_cm-1": 86, "speed_km_per_s": 9.6, "lifetime_ps": 44, "percent_of_heat": 3.9}, {"branch": 3, "at": "q = (1/7, 1/7, 1/7)", "equivalent_wavevectors": 8, "frequency_cm-1": 114, "speed_km_per_s": 8.0, "lifetime_ps": 20, "percent_of_heat": 3.4}, {"branch": 1, "at": "q = (1/7, 0, 1/7)", "equivalent_wavevectors": 8, "frequency_cm-1": 48, "speed_km_per_s": 4.3, "lifetime_ps": 50, "percent_of_heat": 2.9}, {"branch": 3, "at": "q = (1/7, 0, 0)", "equivalent_wavevectors": 4, "frequency_cm-1": 66, "speed_km_per_s": 8.5, "lifetime_ps": 23, "percent_of_heat": 2.8}, {"branch": 2, "at": "q = (1/7, 0, 0)", "equivalent_wavevectors": 4, "frequency_cm-1": 37, "speed_km_per_s": 4.8, "lifetime_ps": 61, "percent_of_heat": 2.3}, {"branch": 3, "at": "q = (1/7, 1/7, 0)", "equivalent_wavevectors": 4, "frequency_cm-1": 76, "speed_km_per_s": 6.9, "lifetime_ps": 33, "percent_of_heat": 2.2}], "heat_capacity_weighted_anharmonic_linewidth_percent_of_frequency": 0.98, "cubic_forces_at_classical_thermal_displacements_percent_of_harmonic": 10, "four_phonon_percent_of_heat_carrying_phonons_scattering": 3, "tunnelling_percent_of_conductivity": 2}, "structure": {"origin_choice": 2, "cell": {"a": 6.235, "c": 5.546}, "sites": [["Sb", "4a", 0, 0.75, 0.125], ["B", "4b", 0, 0.25, 0.375], ["O", "16h", 0, 0.0735, 0.1973]], "relaxed_in": "r²SCAN", "starting_structure": "a calculated one from the Open Quantum Materials Database"}, "ground_state": {"method": "r²SCAN", "program": "dft", "energy_above_hull_meV_per_atom": 91, "magnetic_order": "none"}, "notes_on_the_results": {"notes": ["The conductivity would be 3% higher without four-phonon scattering, and 1% higher in the relaxation-time approximation.", "Our own correction for the longest sound waves, which phono3py's mesh samples poorly, gives 14% of the conductivity.", "The grains' walls are taken to scatter every phonon. The conductivity in grains includes 0.46 W/(m K) of tunnelling, which was calculated again with the walls' scattering added to the modes' widths. The values by axis within one grain include tunnelling.", "By the fitted force constants, the lowest optical mode at Γ is 153 cm⁻¹, moving the atoms mostly perpendicular to c, with 100% of its kinetic energy on O; and the lowest mode of the waves that double the cell, at the zone-boundary point q = (0, 0, 1), is 115 cm⁻¹, moving the atoms mostly perpendicular to c, with 81% of its kinetic energy on Sb and 17% on O. A mode can be low because its atoms are heavy, so these shares needn't show which atom is held most loosely.", "A separate calculation of its harmonic spectrum, by frozen waves, found no imaginary mode at its own wavevectors."]}, "run_times": {"this_property": ["Drawing of randomly displaced supercells: 2 s on 4 vCPUs (AMD EPYC).", "r²SCAN single point, 64 runs: from 7 s (36 atoms, 9 k-points) to 32 s (60 atoms, 2×2×2 k-mesh) on 4 vCPUs (Intel Xeon), summing to 20 min.", "r²SCAN single point, 16 runs (60 atoms): from 7 s (9 k-points) to 18 s (12 k-points) on 16 vCPUs (Intel Xeon), summing to 2.8 min.", "r²SCAN DFPT permittivity and Born charges with their ground state (12 atoms, 5×5×5 k-mesh, further k-points of its own for the field's response): 17 s on 16 vCPUs (Intel Xeon).", "phono3py and FourPhonon, phonon Boltzmann transport with three-phonon scattering and randomly sampled four-phonon processes, after a fit of force constants to given forces (12 atoms, 686 three-phonon q-points): 2.9 min on 16 vCPUs (AMD EPYC).", "Together these used 2.9 vCPU-hours."]}}